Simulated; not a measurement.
{"formula": "Cs2ZnSn3Se8", "space_group": "P2_12_12_1", "property": "relaxed structure and ground state", "method": {"name": "r²SCAN0", "program": "dft", "in_general": "The crystal is relaxed with density functional theory in a plane-wave PAW code, using r²SCAN0, a hybrid of r²SCAN with a quarter of exact exchange, with spin. DFT starts from a learned potential's guess (PET-MAD or PET-OMat) where that lies near the starting structure, and from the starting structure too where the guess goes far. A few collinear magnetic orders are tried wherever a moment survives, and the relaxation keeps the starting symmetry unless such an order lowers it. All this is at 0 K, for perfectly ordered crystals, without zero-point energy, spin–orbit coupling, a Hubbard U or long-range dispersion forces. Here r²SCAN relaxes each crystal first and searches its magnetic orders. r²SCAN0 then relaxes it again on a coarser k-mesh, and its energy is corrected to the usual mesh by the change that r²SCAN shows between the two. In HSE06, where we tested it, that leaves an error of about 2 meV per atom in an insulator, and up to 20 in a metal. Where both functionals give a crystal no moments and a gap of over 0.15 eV, and r²SCAN shows that the coarser mesh displaces its structure, that is corrected in the same way.", "caveats": ["r²SCAN0 is meant for wide gaps. In our tests, those that it put under 5 eV were 0.8 eV too wide on average."]}, "structure": {"cell": {"a": 7.885, "b": 13.088, "c": 18.52}, "sites": [["Cs", "4a", 0.2208, 0.1923, 0.157], ["Cs", "4a", 0.2506, 0.1306, 0.5538], ["Zn", "4a", 0.0151, 1.0021, 0.347], ["Sn", "4a", 0.0055, 0.4855, 0.6501], ["Sn", "4a", 0.2241, 0.436, 0.9853], ["Sn", "4a", 0.2396, 0.4508, 0.319], ["Se", "4a", 0.0038, 0.1115, 0.9566], ["Se", "4a", 0.0055, 0.111, 0.7433], ["Se", "4a", 0.0318, 0.8984, 0.2351], ["Se", "4a", 0.0368, 0.8845, 0.4515], ["Se", "4a", 0.2308, 0.6182, 0.1534], ["Se", "4a", 0.2333, 0.3625, 0.8575], ["Se", "4a", 0.2381, 0.6233, 0.9472], ["Se", "4a", 0.2515, 0.1265, 0.3515]], "relaxed_in": "r²SCAN0", "starting_structure": "a measured one from the Crystallography Open Database", "before_relaxation": {"space_group": "P2_12_12_1", "cell": {"a": 7.815, "b": 12.653, "c": 18.375}, "sites": [["Cs", "4a", 0.2308, 0.1818, 0.1561], ["Cs", "4a", 0.2489, 0.1285, 0.5534], ["Zn", "4a", 0.015, 0.9987, 0.3469], ["Sn", "4a", 0.0018, 0.4866, 0.6508], ["Sn", "4a", 0.2285, 0.4298, 0.9851], ["Sn", "4a", 0.2385, 0.4483, 0.3186], ["Se", "4a", 0.0099, 0.1189, 0.9552], ["Se", "4a", 0.0125, 0.1146, 0.7405], ["Se", "4a", 0.0327, 0.8893, 0.2356], ["Se", "4a", 0.0377, 0.8777, 0.4527], ["Se", "4a", 0.2321, 0.62, 0.1561], ["Se", "4a", 0.2399, 0.357, 0.8555], ["Se", "4a", 0.2422, 0.6245, 0.9492], ["Se", "4a", 0.2482, 0.1313, 0.3517]]}}, "values": {"volume_Å3_per_atom": 34.13, "density_g_per_cm3": 4.58, "formation_energy_eV_per_atom": -0.866, "band_gap_eV": 3.18, "least_direct_gap_eV": 3.18, "magnetic_order": "none"}, "measured": ["Measured at an unlisted temperature: a = 7.815 Å, b = 12.653 Å and c = 18.375 Å (Morris et al., Chemistry of Materials, 2013; COD 4001812). The relaxed volume is 5.2% larger. In the measured cell, the relaxed fractional coordinates put every atom within 0.16 Å of its measured place. One Cs atom's nearest Cs in the measured crystal lies at 4.36 Å, and in the relaxed one those two lie 4.64 Å apart. Either the calculation or the measurement may be at fault, since published coordinates are often much less sure than the cell."], "notes_on_the_results": {"notes": ["Relaxed Cs₂ZnSn₃Se₈: space group P2_12_12_1, 56 atoms in the primitive cell, 34.13 Å³ per atom, 4.58 g/cm³", "Neighbours: Cs1 has 10 Se at 3.71 to 4.38 Å [1 more Se at 4.79 Å]. Cs2 has 9 Se at 3.75 to 4.13 Å. Zn has 4 Se (1 at 2.46 and 3 at 2.48 Å) [ZnSe₄ tetrahedron, angles 101 to 116°]. Sn1, Sn2 and Sn3 have 4 Se at 2.46 to 2.57 Å [SnSe₄ tetrahedron, angles 96 to 117°]. Se1 and Se7 have 2 Sn at 2.53 to 2.57 Å (84 to 98° apart) and 3 Cs at 3.78 to 4.22 Å. Se2 and Se6 have 2 Sn at 2.53 to 2.57 Å (84 to 97° apart) and 2 Cs at 3.88 to 4.11 Å. Se3 and Se4 have 1 Sn at 2.46 Å, 1 Zn at 2.48 Å (Sn–Se–Zn 98°) and 3 Cs at 3.79 to 4.38 Å. Se5 has 1 Zn at 2.46 Å, 1 Sn at 2.48 Å (Zn–Se–Sn 109°) and 1 Cs at 3.77 Å. Se8 has 1 Zn at 2.48 Å, 1 Sn at 2.48 Å (Zn–Se–Sn 103°) and 2 Cs at 3.71 and 3.75 Å. The shortest Sn–Sn distance is 3.43 Å and Zn–Sn 3.73 Å.", "DFT ends in this structure both from the starting structure and from a learned potential's guess. Those two relaxations were in r²SCAN, from whose result r²SCAN0 went on.", "Formation energy: −0.866 eV per atom, from bcc Cs (space group Im-3m), hcp Zn (space group P6_3/mmc), grey Sn (space group Fd-3m) and trigonal Se (space group P3_121).", "Magnetism: no moments.", "r²SCAN had relaxed the crystal to 34.32 Å³ per atom.", "Band gap (r²SCAN0): 3.18 eV, direct, at Γ. On this structure r²SCAN's gap is 1.79 eV, and direct. r²SCAN0 is meant for wide gaps. In our tests, those that it put under 5 eV were 0.8 eV too wide on average."]}, "run_times": {"this_calculation": ["The learned potential PET-MAD, first guess at the structure, which DFT may not use (56 atoms): 26 s on 4 vCPUs (AMD EPYC).", "r²SCAN single point, 5 runs (56 atoms): from 41 s (6 k-points, spin-polarised) to 98 s (24 k-points) on 16 vCPUs, summing to 5.4 min.", "r²SCAN single point, 2 runs (56 atoms, 2 k-points): 37 to 39 s each on 4 vCPUs (Intel Xeon).", "r²SCAN relaxation, 4 runs (56 atoms): from 26 s (2 k-points, 6 steps) to 4.4 min (24 k-points, 8 steps) on 16 vCPUs, summing to 6.6 min.", "r²SCAN0 relaxation (56 atoms, 2 k-points, 7 steps): 2.3 min on 32 vCPUs (AMD EPYC).", "r²SCAN0 single point (56 atoms, 2 k-points): 79 s on 32 vCPUs (AMD EPYC).", "r²SCAN single point with band energies, 2 runs (56 atoms, 6 k-points): 70 s (bands at 15 k-points) and 83 s (bands at 27 k-points) on 16 vCPUs (AMD EPYC).", "r²SCAN0 single point with band energies (56 atoms, 4 k-points, bands at 2 k-points): 5.4 min on 32 vCPUs (AMD EPYC).", "Together these used 8.8 vCPU-hours."]}}